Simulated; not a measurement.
{"formula": "NaPb2CrCl8", "space_group": "P2/m", "property": "relaxed structure and formation energy", "method": {"name": "r²SCAN+U+rVV10 (U = 1 eV on Cr)", "program": "dft", "known_error": "On oxides and halides with a U in our tests, it missed measured formation enthalpies by 0.03 eV per atom and volumes by 2% on average. Its competing phases and elements may have used any of our builds. Put on one zero, their energies agreed within 0.13 meV per atom in nine of ten, but about one magnetic run in fifty ended in another state."}, "notes": ["A learned potential took the relaxation's first steps, and DFT finished it. No distortion of lower symmetry was looked for, except any that an order of spins or orbitals brings, so the crystal may be unstable against one.", "The values with spin–orbit coupling rest on a further run, with no atom moved and the spins started along c. All the others leave it out. In our tests on four compounds of Pb, formation energies lay 0.12 eV per atom below measured enthalpies on average without the coupling, and 0.03 below with it.", "The hull is built from a list of measured and predicted phases of these elements, in the same method. Most of those were relaxed by a learned potential and then loosely by DFT, which in a few left the potential's cell as it was.", "The energies of the metals with a U, and of O₂, F₂ and Cl₂, each have a shift that is fitted to measured formation enthalpies.", "A label such as Cl1 counts that element's sites, in the structure's order.", "The formation energy is relative to bcc Na, fcc Pb, Cr's fitted energy and Cl₂'s fitted energy.", "Our list of phases has no other structure of this formula, so none was compared.", "Its gap is called direct or indirect in the zone of the magnetic cell, which is twice as large as the crystal's primitive cell and folds its bands.", "In our tests on five chlorides and bromides, the gap in r²SCAN with a U was up to 1.5 eV too narrow.", "r²SCAN+U+rVV10 can choose the wrong magnetic order, or give one to a crystal that really has none."], "structure": {"cell": {"a": 6.161, "b": 8.044, "c": 6.487, "beta": 91.02}, "sites": [["Na", "1a", 0, 0, 0], ["Pb", "2l", 0.5, 0.2594, 0.5], ["Cr", "1b", 0, 0.5, 0], ["Cl", "2m", 0.2583, 0, 0.657], ["Cl", "2n", 0.1975, 0.5, 0.6925], ["Cl", "4o", 0.2278, 0.2856, 0.1321]], "relaxed_in": "r²SCAN+U+rVV10 (U = 1 eV on Cr)", "before_relaxation": {"source": "a calculated one from the Alexandria database", "space_group": "P2/m", "cell": {"a": 6.291, "b": 8.273, "c": 6.534, "beta": 90.92}, "sites": [["Na", "1a", 0, 0, 0], ["Pb", "2l", 0.5, 0.2586, 0.5], ["Cr", "1b", 0, 0.5, 0], ["Cl", "2m", 0.2709, 0, 0.6628], ["Cl", "2n", 0.208, 0.5, 0.7001], ["Cl", "4o", 0.2166, 0.29, 0.14]]}}, "values": {"formation_energy_eV_per_atom": -1.444, "energy_above_hull_meV_per_atom": 75, "band_gap_eV": 2.16, "gap_is_direct": true, "least_direct_gap_eV": 2.16, "density_g_per_cm3": 3.99, "volume_Å3_per_atom": 26.79, "magnetic_order": "antiferromagnetic", "kind_of_order_is_decided_in_this_method": true, "net_moment_μB_per_formula_unit": 0.0, "formation_energy_with_spin_orbit_eV_per_atom": -1.393, "band_gap_with_spin_orbit_eV": 2.11, "dimensions_of_bonding": 3, "is_polar": false, "nearest_neighbours_Å": {"Cr–Cl": 2.36, "Na–Cl": 2.76, "Pb–Cl": 2.77}, "neighbours": {"Na": "6 Cl (2 at 2.76 and 4 at 2.82 Å) [NaCl₆ octahedron, angles 71 to 109°]", "Pb": "6 Cl (2 at 2.77, 2 at 2.90 and 2 at 2.98 Å) [PbCl₆ octahedron, angles 82 to 99°]", "Cr": "6 Cl (2 at 2.36 and 4 at 2.37 Å) [CrCl₆ octahedron, angles 87 to 93°]", "Cl1": "1 Na at 2.76 Å and 2 Pb at 2.77 Å", "Cl2": "1 Cr at 2.36 Å and 2 Pb at 2.98 Å", "Cl3": "1 Cr at 2.37 Å, 1 Na at 2.82 Å and 1 Pb at 2.90 Å"}, "shortest_distances_of_other_pairs_Å": {"Pb–Pb": 3.87}, "lowest_mixture_of_other_formulas": [{"formula": "PbCl2", "space_group": "Pnma", "share_of_atoms": 0.5, "formation_energy_eV_per_atom": -1.389, "structure_is_from": "the Materials Project"}, {"formula": "CrCl3", "space_group": "R-3", "share_of_atoms": 0.333, "formation_energy_eV_per_atom": -1.428, "structure_is_from": "the Materials Project"}, {"formula": "NaCl", "space_group": "Fm-3m", "share_of_atoms": 0.167, "formation_energy_eV_per_atom": -2.091, "structure_is_from": "the Materials Project"}], "energy_above_that_mixture_meV_per_atom": 75}, "notes_on_the_results": {"notes": ["Through its 6 Cl, Na shares edges with 2 Cr, and corners with 8 Pb. Through its 6 Cl, Pb shares edges with 2 Pb, and corners with 4 Na and 4 Cr. Through its 6 Cl, Cr shares edges with 2 Na, and corners with 8 Pb.", "Occupations of the d shells' natural orbitals, out of 1 for each spin, with U = 1 eV on Cr: Cr, majority 0.98 × 3, 0.37 × 2 and minority 0.25 × 2, 0.08 × 2, 0.07."]}, "run_times": {"relaxation_and_ground_state": ["The learned potential PET-OMat, first guess at the structure, which DFT may not use (12 atoms): 11 s on 4 vCPUs (AMD EPYC).", "r²SCAN+U+rVV10 single point, 6 runs (12 atoms): from 19 s (36 k-points, light settings) to 30 s (36 k-points, spin-polarised) on 4 vCPUs (Intel Xeon), summing to 2.2 min.", "r²SCAN+U+rVV10 single point, 10 runs (spin-polarised): from 9 s to 32 s (both of those: 24 atoms, 18 k-points, light settings) on 16 vCPUs (Intel Xeon), summing to 2.7 min.", "r²SCAN+U+rVV10 relaxation (12 atoms, 36 k-points, spin-polarised, 7 steps): 30 s on 16 vCPUs (Intel Xeon).", "r²SCAN+U+rVV10 single point with band energies, 3 runs (24 atoms, spin-polarised): from 22 s (12 k-points, bands at 10 k-points) to 70 s (64 k-points, bands at 42 k-points) on 16 vCPUs (Intel Xeon), summing to 2.3 min.", "r²SCAN+U+rVV10+SOC single point with band energies (24 atoms, 12 k-points, bands at 10 k-points): 48 s on 16 vCPUs (Intel Xeon).", "Together these used 1.9 vCPU-hours."]}}